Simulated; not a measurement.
{"subject": "A step of wet etching: the Si–O bond of Si(OSiH₃)F₂–OSiH₃, attacked in water by HF with acetic acid, with 3 further water molecules", "context": "The cluster is a free molecule that stands for one site of SiO₂, with no lattice to hold it. The etchant is met in HF diluted with acetic acid. Clusters and etchants are crossed systematically, so this needn't be a workable etch, and one step's rate isn't a film's etch rate.", "cluster_smiles": "F[Si:1](F)(O[SiH3])[O:2][SiH3]", "etchant_smiles": "[FH:3].CC(O)=O", "numbered_atoms": "1 is the centre, 2 leaves it, and 3 or an atom like it attacks. Protons on N, O, S and halogens are free to move, so the names are of the starting forms.", "total_charge": 0, "method": {"search": "A learned potential (OrbMol-v2), with a correction for the solvent that we fitted to DFT, searched at random for the complexes, intermediates and saddles, with protons passing directly or by way of the other molecules. It kept only paths on which the named etchant breaks the named bond, though a water may bind the centre too, and which leave the cluster's other bonds whole. So an attack by another of the molecules, on another bond or on a capping group may be faster. Most of that search ran on a quicker network that we taught to copy the potential, which then refined the lowest. All structures are closed shells, so no path by way of radicals, or of the solid's own electrons and holes, was searched.", "structures_and_vibrations": "B3LYP-D4 in PySCF, in a C-PCM continuum of water with SMD's radii (but at least 2 Å for metals), then converged the lowest candidates, followed each saddle downhill to both its ends by relaxations in short steps, and gave the vibrations, by differences of its forces. Its basis is def2-SVP on H to F, and def2-TZVP on heavier atoms without the main groups' f functions, with diffuse functions on N, chalcogens and halogens. Every structure, vibration and energy here is from DFT or beyond. ", "energies": "Final energies are single points by PySCF, in the def2-TZVPD basis with density fitting, in SMD's continuum of water at 25 °C, with SMD18's radii for Br and I and at least 2 Å for each metal. Elements past Kr have def2's scalar-relativistic core potentials, and there is no other relativity, no spin–orbit coupling and no counterpoise correction. The second continuum is C-PCM, with 1.2 times the van der Waals radii (1.32 Å for H, and at least 2.4 Å for metals) and no surface tensions. The values in a vacuum are on the same structures. There most ions with two or more negative charges don't bind their last electrons, which only the basis holds in. CCSD(T) is a composite estimate of its basis limit in a vacuum, with ωB97M-V's solvation energy added: Hartree–Fock in quadruple zeta, MP2's correlation extrapolated from triple and quadruple zeta (both by PySCF), and Psi4's DLPNO-CCSD(T) less its local MP2 in triple zeta, with its normal cut-offs, but for a tight one on pairs and looser ones on triples. The bases are jun-cc-pV(n+d)Z for H, B to F and Al to Cl, cc-pwCVnZ for the d block, and aug-cc-pwCVnZ less its highest diffuse shell for the heavier p block, with core potentials from Cu on. The d block's outer cores and the heavier p block's d shells are correlated, and other cores are frozen. On 14 small reactions of ours, the local approximation was 0.014 eV (0.6% of their mean size) from canonical CCSD(T) on average, and at most 0.04 eV (3%), and bound every complex a little too weakly.", "charges_and_bond_orders": "Charges, Wiberg's bond orders (both in intrinsic atomic orbitals) and frontier levels are ωB97M-V's in SMD. Atoms are numbered by their lines in that point's own structure, and angles are in degrees.", "free_energies": "A free energy adds to each method's energy the zero-point and thermal terms of a rigid rotor and harmonic oscillator, with Grimme's free-rotor entropy for soft modes, at 1 mol/L. Each state is the lowest arrangement that was found for it, with no symmetry number or entropy of conformers, so values are for one bond. Changes of conformer and of hydrogen bonds, the moves of protons away from an intermediate's centre or within the reactants' and products' complexes, and a metal's uptake of water are all taken to be fast.", "barriers_and_rates": "The barrier is the largest rise in free energy along the path, from the separate reactants, their complex, or any intermediate that is reached before that rise's top. B3LYP-D4, with estimated thermal terms, judges which minima off the path are so reached. But where such a minimum seemed deep enough to raise the barrier, and its way in lay within about 30 kJ/mol of that top, ωB97M-V at 25 °C settles it for all methods. Every method's barrier is along the path that is lowest by ωB97M-V, which needn't be its own lowest. Rates are Eyring's, with no tunnelling or recrossing. The continuum is that of pure water at 25 °C at every temperature, which is a rough stand-in for a hot or concentrated bath, and its own entropy is counted in the energy. Bringing molecules together costs a gas's entropy here, so a barrier from the separate reactants probably grows too fast with temperature, by roughly 15 kJ/mol in 100 K, and these rates give no reliable activation energy."}, "known_errors": "These calculations missed their check against measurements, in every method. On 31 measured rates of molecules in water, ωB97M-V's barriers are 13 kJ/mol (17%) off on average, which is over a hundredfold in rate. It orders 49 of 53 clearly different pairs of molecules' rates rightly, but its differences are about as far off as the measured ones are large. Against 19 etch rates of Si, Ge and their compounds, each taken as one site's barrier, it's 27 kJ/mol (30%) off, and orders only 16 of 21 clear pairs rightly, so it doesn't predict selectivities. Its 22 activation energies are 30 kJ/mol (51%) too low on average. No molecule tested an oxidation, fluoride's attack on Si, or any bond of Si or Ge but Si–O, and nothing tested HfO₂, ZrO₂, a low-k film or any III–V compound but AlN. For Si–O bonds, ωB97M-V's barriers are 13 kJ/mol (19%) too high on average for four methylsiloxanes with H₃O⁺ and OH⁻, but 30 (30%) too low against six etch rates of silica. In our own tests, three new searches in place of the one, with an earlier and less thorough way of following them up, moved 102 barriers by 4 kJ/mol (6%) on average, 13 of them by over 10, and by at most 26. Converging and vibrating the structures again in a triple-zeta basis on every atom moved 21 smaller cases' barriers by 1.2 kJ/mol (1.4%) on average, and by at most 4. The forces leave out the grid's response. Adding it, on a finer grid, moved 34 structures' free energies by 0.3 kJ/mol on average (0.4% of a typical barrier), and by at most 3.", "separate_reactants": {"about": "The zero of every level is the cluster alone at 1 mol/L, and the etchant together with its waters at 1 mol/L, each in the continuum. That leaves out the coming together of C₂H₄O₂ and HF from a dilute bath, whose free energy is +5 kJ/mol by ωB97M-V at 1 mol/L, from three waters round each.", "cluster": {"centre": "Si2", "centre's_charge": 2.09, "centre's_neighbours": [{"atoms": "Si2–O6", "group": "O(Si), which leaves", "length_ang": 1.59, "bond_order": 0.78, "charge": -1.02, "hydrogen_bonds_accepted": 0}, {"atoms": "Si2–F1", "group": "F", "length_ang": 1.597, "bond_order": 0.64, "charge": -0.58, "hydrogen_bonds_accepted": 0, "angle_from_the_leaving_atom": 109}, {"atoms": "Si2–F3", "group": "F", "length_ang": 1.596, "bond_order": 0.64, "charge": -0.58, "hydrogen_bonds_accepted": 0, "angle_from_the_leaving_atom": 109}, {"atoms": "Si2–O4", "group": "O(Si)", "length_ang": 1.589, "bond_order": 0.78, "charge": -1.02, "hydrogen_bonds_accepted": 0, "angle_from_the_leaving_atom": 115}], "highest_filled_eV": -11.351, "lowest_empty_eV": 0.655, "imaginary_modes_counted_as_real_per_cm": ["36i"]}, "etchant_with_its_waters": {"molecules": "C₂H₄O₂ + HF + 3 H₂O", "highest_filled_eV": -10.749}}, "mechanism": "associative: the centre takes a new group, and the bond breaks afterwards", "lowest_path_found": [{"point": "the reactants' complex", "molecules": "Si₃H₆O₂F₂ + C₂H₄O₂ + HF + 3 H₂O", "free_energy_at_25_C_kJ_per_mol": {"ωB97M-V": 26.7, "PBE0-D3(BJ)": 28.4, "r²SCAN-D4": 25.3, "LC-ωPBE-D3(BJ)": 25.6, "ωB97M-V in C-PCM": 36.1}, "energy_without_thermal_terms_by_ωB97M-V_kJ_per_mol": -35.0, "centre": "Si2", "centre's_charge": 2.06, "centre's_neighbours": [{"atoms": "Si2–O6", "group": "O(Si), which leaves", "length_ang": 1.589, "bond_order": 0.78, "charge": -1.01, "hydrogen_bonds_accepted": 0}, {"atoms": "Si2–F1", "group": "F", "length_ang": 1.595, "bond_order": 0.64, "charge": -0.57, "hydrogen_bonds_accepted": 0, "angle_from_the_leaving_atom": 111}, {"atoms": "Si2–F3", "group": "F", "length_ang": 1.598, "bond_order": 0.65, "charge": -0.57, "hydrogen_bonds_accepted": 0, "angle_from_the_leaving_atom": 110}, {"atoms": "Si2–O4", "group": "O(Si)", "length_ang": 1.598, "bond_order": 0.77, "charge": -1.01, "hydrogen_bonds_accepted": 1, "angle_from_the_leaving_atom": 114}]}, {"point": "saddle 1", "what": "Between the two ends of its descents, Si2–F8 forms.", "unstable_mode_per_cm": "148i", "that_mode_mostly_changes": ["Si2–F8"], "free_energy_at_25_C_kJ_per_mol": {"ωB97M-V": 36.1, "PBE0-D3(BJ)": 43.7, "r²SCAN-D4": 31.7, "LC-ωPBE-D3(BJ)": 41.0, "ωB97M-V in C-PCM": 56.1}, "energy_without_thermal_terms_by_ωB97M-V_kJ_per_mol": -38.6, "centre": "Si2", "centre's_charge": 2.02, "centre's_neighbours": [{"atoms": "Si2–O6", "group": "O(Si), which leaves", "length_ang": 1.615, "bond_order": 0.74, "charge": -1.01, "hydrogen_bonds_accepted": 0}, {"atoms": "Si2–F1", "group": "F", "length_ang": 1.636, "bond_order": 0.58, "charge": -0.61, "hydrogen_bonds_accepted": 0, "angle_from_the_leaving_atom": 99}, {"atoms": "Si2–F3", "group": "F", "length_ang": 1.609, "bond_order": 0.63, "charge": -0.58, "hydrogen_bonds_accepted": 0, "angle_from_the_leaving_atom": 117}, {"atoms": "Si2–O4", "group": "O(Si)", "length_ang": 1.614, "bond_order": 0.74, "charge": -1.01, "hydrogen_bonds_accepted": 0, "angle_from_the_leaving_atom": 120}, {"atoms": "Si2–F8", "group": "F", "length_ang": 2.189, "bond_order": 0.2, "charge": -0.6, "hydrogen_bonds_accepted": 3, "angle_from_the_leaving_atom": 83}]}, {"point": "intermediate 1", "what": "an adduct", "molecules": "Si₃H₆O₂F₃⁻ + C₂H₄O₂ + H₃O⁺ + 2 H₂O", "free_energy_at_25_C_kJ_per_mol": {"ωB97M-V": 11.2, "PBE0-D3(BJ)": 17.4, "r²SCAN-D4": 6.2, "LC-ωPBE-D3(BJ)": 15.6, "ωB97M-V in C-PCM": 21.6}, "energy_without_thermal_terms_by_ωB97M-V_kJ_per_mol": -64.9, "centre": "Si2", "centre's_charge": 1.99, "centre's_neighbours": [{"atoms": "Si2–O6", "group": "O(Si), which leaves", "length_ang": 1.665, "bond_order": 0.67, "charge": -1.0, "hydrogen_bonds_accepted": 1}, {"atoms": "Si2–F1", "group": "F", "length_ang": 1.71, "bond_order": 0.49, "charge": -0.62, "hydrogen_bonds_accepted": 0, "angle_from_the_leaving_atom": 92}, {"atoms": "Si2–F3", "group": "F", "length_ang": 1.634, "bond_order": 0.61, "charge": -0.59, "hydrogen_bonds_accepted": 0, "angle_from_the_leaving_atom": 120}, {"atoms": "Si2–O4", "group": "O(Si)", "length_ang": 1.664, "bond_order": 0.67, "charge": -1.0, "hydrogen_bonds_accepted": 1, "angle_from_the_leaving_atom": 120}, {"atoms": "Si2–F8", "group": "F", "length_ang": 1.714, "bond_order": 0.48, "charge": -0.6, "hydrogen_bonds_accepted": 1, "angle_from_the_leaving_atom": 90}], "imaginary_modes_counted_as_real_per_cm": ["7i"]}, {"point": "saddle 2", "what": "Between the two ends of its descents, Si2–O6 breaks and H31 moves from O15 to O6.", "unstable_mode_per_cm": "175i", "that_mode_mostly_changes": ["Si2–O6"], "free_energy_at_25_C_kJ_per_mol": {"ωB97M-V": 34.3, "PBE0-D3(BJ)": 45.0, "r²SCAN-D4": 36.3, "LC-ωPBE-D3(BJ)": 41.3, "ωB97M-V in C-PCM": 42.2}, "energy_without_thermal_terms_by_ωB97M-V_kJ_per_mol": -30.6, "centre": "Si2", "centre's_charge": 2.06, "centre's_neighbours": [{"atoms": "Si2–O6", "group": "OH(Si), which leaves", "length_ang": 2.247, "bond_order": 0.22, "charge": -0.88, "hydrogen_bonds_accepted": 0}, {"atoms": "Si2–F1", "group": "F", "length_ang": 1.596, "bond_order": 0.64, "charge": -0.57, "hydrogen_bonds_accepted": 0, "angle_from_the_leaving_atom": 80}, {"atoms": "Si2–F3", "group": "F", "length_ang": 1.603, "bond_order": 0.63, "charge": -0.57, "hydrogen_bonds_accepted": 0, "angle_from_the_leaving_atom": 80}, {"atoms": "Si2–O4", "group": "O(Si)", "length_ang": 1.604, "bond_order": 0.77, "charge": -1.01, "hydrogen_bonds_accepted": 0, "angle_from_the_leaving_atom": 83}, {"atoms": "Si2–F8", "group": "F", "length_ang": 1.624, "bond_order": 0.6, "charge": -0.6, "hydrogen_bonds_accepted": 0, "angle_from_the_leaving_atom": 176}], "other_changing_bonds": [{"atoms": "O6–H31", "length_ang": 1.027, "bond_order": 0.65}, {"atoms": "O15–H31", "length_ang": 1.534, "bond_order": 0.19}], "other_imaginary_modes_counted_as_real_per_cm": ["8i"]}, {"point": "the products' complex", "molecules": "Si₂H₅O₂F₃ + C₂H₄O₂ + SiH₄O + 2 H₂O", "free_energy_at_25_C_kJ_per_mol": {"ωB97M-V": 23.1, "PBE0-D3(BJ)": 31.1, "r²SCAN-D4": 24.0, "LC-ωPBE-D3(BJ)": 26.4, "ωB97M-V in C-PCM": 31.7}, "energy_without_thermal_terms_by_ωB97M-V_kJ_per_mol": -44.4, "centre": "Si2", "centre's_charge": 2.03, "centre's_neighbours": [{"atoms": "Si2–O6", "group": "OH(Si), which leaves", "length_ang": 3.639, "bond_order": 0, "charge": -0.89, "hydrogen_bonds_accepted": 1}, {"atoms": "Si2–F1", "group": "F", "length_ang": 1.623, "bond_order": 0.61, "charge": -0.59, "hydrogen_bonds_accepted": 0}, {"atoms": "Si2–F3", "group": "F", "length_ang": 1.676, "bond_order": 0.55, "charge": -0.62, "hydrogen_bonds_accepted": 0}, {"atoms": "Si2–O4", "group": "O(Si)", "length_ang": 1.633, "bond_order": 0.71, "charge": -1.02, "hydrogen_bonds_accepted": 0}, {"atoms": "Si2–F8", "group": "F", "length_ang": 1.627, "bond_order": 0.6, "charge": -0.58, "hydrogen_bonds_accepted": 0}, {"atoms": "Si2–O15", "group": "OH₂", "length_ang": 1.854, "bond_order": 0.43, "charge": -0.71, "hydrogen_bonds_accepted": 0}]}], "barrier": {"at_25_C_kJ_per_mol": {"ωB97M-V": 36.1, "PBE0-D3(BJ)": 45.0, "r²SCAN-D4": 36.3, "LC-ωPBE-D3(BJ)": 41.3, "ωB97M-V in C-PCM": 56.1}, "range_over_the_methods_kJ_per_mol": 20.0, "that_range_as_percent_of_ωB97M-V's_barrier": 55, "by_ωB97M-V_it_runs": "from the separate reactants to saddle 1", "its_parts_by_ωB97M-V_kJ_per_mol": {"energy_in_a_vacuum": -6.1, "the_continuum": -32.5, "zero_point_energy": 12.8, "thermal_enthalpy": -1.8, "minus_T_times_entropy": 63.7}, "the_same_rise_by_the_structures'_B3LYP-D4_kJ_per_mol": 46.2}, "rates": [{"celsius": 25, "barrier_by_ωB97M-V_kJ_per_mol": 36.1, "log10_of_the_rate_per_second_with_1_mol_per_L_of_etchant_with_its_parts_together": {"ωB97M-V": 6.5, "PBE0-D3(BJ)": 4.9, "r²SCAN-D4": 6.4, "LC-ωPBE-D3(BJ)": 5.6, "ωB97M-V in C-PCM": 3.0}}, {"celsius": 80, "barrier_by_ωB97M-V_kJ_per_mol": 47.8, "log10_of_the_rate_per_second_with_1_mol_per_L_of_etchant_with_its_parts_together": {"ωB97M-V": 5.8, "PBE0-D3(BJ)": 4.7, "r²SCAN-D4": 6.0, "LC-ωPBE-D3(BJ)": 5.1, "ωB97M-V in C-PCM": 2.9}}], "another_path": {"mechanism": "associative: the centre takes a new group, and the bond breaks afterwards", "points": ["the reactants' complex", "saddle 1", "intermediate 1", {"point": "saddle 3", "what": "Between the two ends of its descents, Si2–O15 forms.", "unstable_mode_per_cm": "84i", "that_mode_mostly_changes": ["Si2–O15"], "free_energy_at_25_C_kJ_per_mol": {"ωB97M-V": 40.8, "PBE0-D3(BJ)": 51.6, "r²SCAN-D4": 40.2, "LC-ωPBE-D3(BJ)": 45.8, "ωB97M-V in C-PCM": 56.2}, "energy_without_thermal_terms_by_ωB97M-V_kJ_per_mol": -33.6, "centre": "Si2", "centre's_charge": 1.98, "centre's_neighbours": [{"atoms": "Si2–O6", "group": "O(Si), which leaves", "length_ang": 1.711, "bond_order": 0.6, "charge": -0.98, "hydrogen_bonds_accepted": 1}, {"atoms": "Si2–F1", "group": "F", "length_ang": 1.688, "bond_order": 0.52, "charge": -0.62, "hydrogen_bonds_accepted": 0, "angle_from_the_leaving_atom": 89}, {"atoms": "Si2–F3", "group": "F", "length_ang": 1.651, "bond_order": 0.59, "charge": -0.6, "hydrogen_bonds_accepted": 0, "angle_from_the_leaving_atom": 147}, {"atoms": "Si2–O4", "group": "O(Si)", "length_ang": 1.646, "bond_order": 0.68, "charge": -1.02, "hydrogen_bonds_accepted": 0, "angle_from_the_leaving_atom": 107}, {"atoms": "Si2–F8", "group": "F", "length_ang": 1.712, "bond_order": 0.49, "charge": -0.59, "hydrogen_bonds_accepted": 1, "angle_from_the_leaving_atom": 87}, {"atoms": "Si2–O15", "group": "OH₂", "length_ang": 2.953, "bond_order": 0.06, "charge": -0.8, "hydrogen_bonds_accepted": 0, "angle_from_the_leaving_atom": 75}]}, {"point": "intermediate 2", "what": "an adduct", "molecules": "Si₃H₈O₃F₃⁻ + C₂H₄O₂ + H₃O⁺ + H₂O", "free_energy_at_25_C_kJ_per_mol": {"ωB97M-V": 32.3, "PBE0-D3(BJ)": 44.3, "r²SCAN-D4": 29.1, "LC-ωPBE-D3(BJ)": 35.1, "ωB97M-V in C-PCM": 51.1}, "energy_without_thermal_terms_by_ωB97M-V_kJ_per_mol": -54.8, "centre": "Si2", "centre's_charge": 1.93, "centre's_neighbours": [{"atoms": "Si2–O6", "group": "O(Si), which leaves", "length_ang": 1.766, "bond_order": 0.52, "charge": -0.98, "hydrogen_bonds_accepted": 1}, {"atoms": "Si2–F1", "group": "F", "length_ang": 1.696, "bond_order": 0.52, "charge": -0.63, "hydrogen_bonds_accepted": 0, "angle_from_the_leaving_atom": 174}, {"atoms": "Si2–F3", "group": "F", "length_ang": 1.676, "bond_order": 0.54, "charge": -0.63, "hydrogen_bonds_accepted": 0, "angle_from_the_leaving_atom": 93}, {"atoms": "Si2–O4", "group": "O(Si)", "length_ang": 1.737, "bond_order": 0.55, "charge": -1.0, "hydrogen_bonds_accepted": 1, "angle_from_the_leaving_atom": 89}, {"atoms": "Si2–F8", "group": "F", "length_ang": 1.698, "bond_order": 0.51, "charge": -0.62, "hydrogen_bonds_accepted": 0, "angle_from_the_leaving_atom": 89}, {"atoms": "Si2–O15", "group": "OH₂", "length_ang": 1.974, "bond_order": 0.34, "charge": -0.68, "hydrogen_bonds_accepted": 0, "angle_from_the_leaving_atom": 88}]}, {"point": "saddle 4", "what": "Between the two ends of its descents, H28 moves from O13 to O6.", "unstable_mode_per_cm": "510i", "that_mode_mostly_changes": ["O13–H28", "O6–H28"], "free_energy_at_25_C_kJ_per_mol": {"ωB97M-V": 29.6, "PBE0-D3(BJ)": 39.4, "r²SCAN-D4": 24.0, "LC-ωPBE-D3(BJ)": 29.5, "ωB97M-V in C-PCM": 43.9}, "energy_without_thermal_terms_by_ωB97M-V_kJ_per_mol": -48.0, "note": "By ωB97M-V, with the thermal terms, it lies under a neighbouring minimum, and so is no barrier from that side.", "centre": "Si2", "centre's_charge": 1.94, "centre's_neighbours": [{"atoms": "Si2–O6", "group": "OH(Si), which leaves", "length_ang": 1.835, "bond_order": 0.44, "charge": -0.9, "hydrogen_bonds_accepted": 0}, {"atoms": "Si2–F1", "group": "F", "length_ang": 1.68, "bond_order": 0.53, "charge": -0.63, "hydrogen_bonds_accepted": 0, "angle_from_the_leaving_atom": 177}, {"atoms": "Si2–F3", "group": "F", "length_ang": 1.679, "bond_order": 0.53, "charge": -0.62, "hydrogen_bonds_accepted": 0, "angle_from_the_leaving_atom": 89}, {"atoms": "Si2–O4", "group": "O(Si)", "length_ang": 1.741, "bond_order": 0.55, "charge": -1.0, "hydrogen_bonds_accepted": 1, "angle_from_the_leaving_atom": 90}, {"atoms": "Si2–F8", "group": "F", "length_ang": 1.686, "bond_order": 0.53, "charge": -0.63, "hydrogen_bonds_accepted": 0, "angle_from_the_leaving_atom": 89}, {"atoms": "Si2–O15", "group": "OH₂", "length_ang": 1.889, "bond_order": 0.39, "charge": -0.68, "hydrogen_bonds_accepted": 0, "angle_from_the_leaving_atom": 87}], "other_changing_bonds": [{"atoms": "O6–H28", "length_ang": 1.196, "bond_order": 0.42}, {"atoms": "O13–H28", "length_ang": 1.22, "bond_order": 0.41}]}, {"point": "intermediate 3", "what": "an adduct", "molecules": "Si₃H₉O₃F₃ + C₂H₄O₂ + 2 H₂O", "free_energy_at_25_C_kJ_per_mol": {"ωB97M-V": 24.3, "PBE0-D3(BJ)": 39.0, "r²SCAN-D4": 25.8, "LC-ωPBE-D3(BJ)": 27.8, "ωB97M-V in C-PCM": 37.2}, "energy_without_thermal_terms_by_ωB97M-V_kJ_per_mol": -58.6, "centre": "Si2", "centre's_charge": 1.95, "centre's_neighbours": [{"atoms": "Si2–O6", "group": "OH(Si), which leaves", "length_ang": 1.922, "bond_order": 0.37, "charge": -0.84, "hydrogen_bonds_accepted": 0}, {"atoms": "Si2–F1", "group": "F", "length_ang": 1.718, "bond_order": 0.48, "charge": -0.59, "hydrogen_bonds_accepted": 1, "angle_from_the_leaving_atom": 85}, {"atoms": "Si2–F3", "group": "F", "length_ang": 1.682, "bond_order": 0.52, "charge": -0.61, "hydrogen_bonds_accepted": 0, "angle_from_the_leaving_atom": 86}, {"atoms": "Si2–O4", "group": "O(Si)", "length_ang": 1.692, "bond_order": 0.61, "charge": -1.04, "hydrogen_bonds_accepted": 0, "angle_from_the_leaving_atom": 90}, {"atoms": "Si2–F8", "group": "F", "length_ang": 1.668, "bond_order": 0.55, "charge": -0.63, "hydrogen_bonds_accepted": 0, "angle_from_the_leaving_atom": 175}, {"atoms": "Si2–O15", "group": "OH₂", "length_ang": 1.845, "bond_order": 0.44, "charge": -0.7, "hydrogen_bonds_accepted": 0, "angle_from_the_leaving_atom": 87}]}, {"point": "saddle 5", "what": "Between the two ends of its descents, Si2–O6 breaks.", "unstable_mode_per_cm": "49i", "that_mode_mostly_changes": ["Si2–O6"], "free_energy_at_25_C_kJ_per_mol": {"ωB97M-V": 38.6, "PBE0-D3(BJ)": 48.6, "r²SCAN-D4": 38.0, "LC-ωPBE-D3(BJ)": 44.2, "ωB97M-V in C-PCM": 53.0}, "energy_without_thermal_terms_by_ωB97M-V_kJ_per_mol": -34.7, "centre": "Si2", "centre's_charge": 2.02, "centre's_neighbours": [{"atoms": "Si2–O6", "group": "OH(Si), which leaves", "length_ang": 3.17, "bond_order": 0.03, "charge": -0.92, "hydrogen_bonds_accepted": 0}, {"atoms": "Si2–F1", "group": "F", "length_ang": 1.673, "bond_order": 0.53, "charge": -0.62, "hydrogen_bonds_accepted": 0, "angle_from_the_leaving_atom": 78}, {"atoms": "Si2–F3", "group": "F", "length_ang": 1.644, "bond_order": 0.59, "charge": -0.6, "hydrogen_bonds_accepted": 0, "angle_from_the_leaving_atom": 71}, {"atoms": "Si2–O4", "group": "O(Si)", "length_ang": 1.641, "bond_order": 0.69, "charge": -1.03, "hydrogen_bonds_accepted": 0, "angle_from_the_leaving_atom": 177}, {"atoms": "Si2–F8", "group": "F", "length_ang": 1.667, "bond_order": 0.55, "charge": -0.63, "hydrogen_bonds_accepted": 0, "angle_from_the_leaving_atom": 85}, {"atoms": "Si2–O15", "group": "OH₂", "length_ang": 1.759, "bond_order": 0.52, "charge": -0.7, "hydrogen_bonds_accepted": 0, "angle_from_the_leaving_atom": 70}]}, "the products' complex"], "barrier_at_25_C_kJ_per_mol": {"ωB97M-V": 40.8, "PBE0-D3(BJ)": 51.6, "r²SCAN-D4": 40.2, "LC-ωPBE-D3(BJ)": 45.8, "ωB97M-V in C-PCM": 56.2}}, "net_reaction": {"about": "That bond's reaction with the neutral reagent, between separate molecules in the continuum with no explicit water, each at 1 mol/L but for water, which is pure. Against eight measured equilibria, ωB97M-V's net reactions are 28 kJ/mol (109%) too favourable for the four in which HF replaces a borate's OH, and 6 (47%) off on average for the rest. Against the NBS tables (Wagman et al., J. Phys. Chem. Ref. Data 11, Suppl. 2, 1982), ωB97M-V in SMD hydrates a lone HF 14 kJ/mol (43%) too weakly, and a water 4 kJ/mol (16%) too strongly, which by itself makes the side with HF too high.", "smiles": "F + F[Si](F)(O[SiH3])O[SiH3] >> F[Si](F)(F)O[SiH3] + O[SiH3]", "free_energy_at_25_C_kJ_per_mol": {"ωB97M-V": -13.7, "PBE0-D3(BJ)": -11.6, "r²SCAN-D4": -17.3, "LC-ωPBE-D3(BJ)": -9.1, "CCSD(T)": -13.4, "ωB97M-V in C-PCM": -10.6}, "energy_without_thermal_terms_by_ωB97M-V_kJ_per_mol": -11.5}, "other_saddles_or_held_points": {"about": "These are the structures' own B3LYP-D4 energies, with no thermal terms, above the reactants' complex. None is on the paths above.", "list": [{"between": ["intermediate 2", "an adduct"], "is_a_saddle": true, "energy_kJ_per_mol": 19.4, "changing_bonds_ang": ["O–H 1.06", "O–H 1.44", "O–H 1.26", "O–H 1.15"]}, {"between": ["the products' complex", "an adduct"], "is_a_saddle": true, "energy_kJ_per_mol": 25.5, "changing_bonds_ang": ["Si–O 2.26"]}, {"between": ["the products' complex", "an adduct"], "is_a_saddle": true, "energy_kJ_per_mol": 36.1, "changing_bonds_ang": ["Si–O 3.01"]}]}, "starts_in_the_search": 8459, "series": ["Si–OSiH₃, with F or OSiH₃ on the centre, in which what changes is the number of OSiH₃ groups on the centre", "Si(OSiH₃)–OSiH₃, with OH or F on the centre, in which what changes is the number of F groups on the centre", "Si(OSiH₃)F₂–OSiH₃ with each etchant"], "structures_ang": {"the separate cluster": ["F 0.261 2.665 0.626", "Si -0.542 1.388 0.104", "F -1.991 1.951 -0.260", "O 0.155 0.840 -1.214", "Si 0.895 -0.224 -2.245", "O -0.681 0.331 1.283", "Si -0.407 -1.057 2.145", "H 0.279 -0.064 -3.579", "H 0.693 -1.600 -1.737", "H 2.336 0.105 -2.293", "H 0.588 -1.880 1.422", "H 0.105 -0.674 3.479", "H -1.691 -1.781 2.269"], "the reactants' complex": ["F -2.161 0.119 0.487", "Si -1.094 0.490 1.612", "F -1.989 0.917 2.865", "O -0.266 -0.821 1.997", "Si 1.263 -1.442 2.263", "O -0.198 1.721 1.154", "Si 0.090 3.322 0.821", "F -2.497 -1.268 -2.898", "C 2.990 0.742 -0.846", "C 1.558 0.433 -1.166", "O 0.946 1.375 -1.852", "O 0.997 -0.595 -0.787", "O -1.599 1.216 -2.344", "O -1.973 -3.131 0.854", "O -0.916 -2.349 -1.508", "H 1.316 -1.840 3.688", "H 2.275 -0.404 1.988", "H 1.437 -2.628 1.402", "H -0.695 3.715 -0.368", "H -0.324 4.123 1.995", "H 1.538 3.471 0.576", "H -1.803 -1.778 -2.261", "H 3.537 -0.179 -0.615", "H 3.468 1.289 -1.670", "H 3.004 1.393 0.044", "H -0.044 1.194 -2.007", "H -1.964 0.332 -2.582", "H -2.083 1.474 -1.544", "H -1.536 -2.548 1.498", "H -1.711 -4.028 1.117", "H -1.316 -2.660 -0.652", "H -0.250 -1.658 -1.260"], "saddle 1": ["F 0.996 -4.272 0.748", "Si 0.521 -2.763 0.332", "F 1.970 -2.082 0.485", "O -0.541 -2.496 1.519", "Si -1.821 -1.564 1.993", "O 0.007 -3.062 -1.169", "Si -0.814 -2.413 -2.450", "F 0.065 -0.690 -0.201", "C 1.315 2.888 2.851", "C 0.614 2.108 1.784", "O -0.392 2.522 1.200", "O 1.164 0.936 1.536", "O -0.093 2.099 -2.784", "O 1.897 0.471 -1.934", "O -1.426 1.271 -0.807", "H -2.744 -1.341 0.857", "H -2.516 -2.314 3.062", "H -1.346 -0.268 2.525", "H -2.072 -1.781 -1.996", "H -1.124 -3.539 -3.359", "H 0.027 -1.424 -3.159", "H 0.679 0.388 0.855", "H 1.230 2.341 3.804", "H 0.875 3.886 2.953", "H 2.387 2.962 2.611", "H -1.082 1.823 -0.019", "H -0.429 1.801 -3.644", "H 0.713 1.546 -2.599", "H 1.334 -0.010 -1.292", "H 2.544 0.946 -1.390", "H -0.956 1.651 -1.661", "H -0.982 0.382 -0.649"], "intermediate 1": ["F -2.637 1.671 1.600", "Si -1.296 0.768 1.042", "F -1.550 -0.306 2.248", "O -0.274 2.060 1.276", "Si -0.547 3.610 1.816", "O -2.019 0.525 -0.437", "Si -3.528 0.931 -1.010", "F 0.042 -0.179 0.540", "C 1.919 -4.664 0.381", "C 1.695 -3.204 0.133", "O 2.493 -2.493 -0.480", "O 0.563 -2.748 0.634", "O 2.289 1.660 0.260", "O -0.244 -0.193 -2.454", "O 2.136 -0.145 -1.536", "H 0.770 4.286 1.768", "H -1.499 4.319 0.932", "H -1.049 3.603 3.209", "H -3.590 0.391 -2.388", "H -4.588 0.310 -0.185", "H -3.704 2.401 -1.050", "H 0.441 -1.770 0.505", "H 1.940 -4.847 1.467", "H 1.073 -5.236 -0.032", "H 2.858 -4.993 -0.076", "H 2.202 0.598 -0.823", "H 1.386 1.791 0.633", "H 2.560 2.527 -0.080", "H -0.870 0.052 -1.733", "H -0.404 0.446 -3.166", "H 2.254 -1.037 -1.071", "H 1.179 -0.133 -1.922"], "saddle 2": ["F 1.678 -0.584 -0.239", "Si 1.717 0.284 1.100", "F 2.427 -0.448 2.337", "O 0.578 1.372 1.401", "Si -0.804 1.622 2.297", "O 0.100 -1.175 1.651", "Si 0.137 -2.374 2.809", "F 2.951 1.254 0.681", "C -0.620 3.449 -1.050", "C -0.543 2.026 -1.519", "O -1.475 1.227 -1.421", "O 0.613 1.708 -2.066", "O 0.814 -0.586 -3.282", "O 0.055 -2.941 -2.031", "O -1.471 -1.347 -0.363", "H -1.974 1.029 1.620", "H -0.634 1.046 3.648", "H -0.966 3.089 2.390", "H 1.236 -3.330 2.533", "H -1.163 -3.083 2.774", "H 0.345 -1.740 4.129", "H 0.542 -1.431 -2.852", "H -1.516 3.606 -0.438", "H 0.285 3.711 -0.484", "H -0.661 4.107 -1.932", "H -0.374 -3.597 -2.603", "H 0.336 -0.563 -4.125", "H 0.615 0.773 -2.464", "H -1.453 -0.467 -0.800", "H 0.773 -3.420 -1.587", "H -0.554 -1.266 0.864", "H -0.995 -1.950 -0.978"], "the products' complex": ["F 3.079 0.000 2.032", "Si 1.569 0.452 1.647", "F 1.336 1.184 3.136", "O 0.320 -0.585 1.823", "Si -0.841 -1.016 2.916", "O -1.134 1.336 -0.623", "Si -1.528 2.667 0.285", "F 1.515 1.893 0.894", "C -1.786 -3.413 -0.818", "C -1.181 -2.042 -0.815", "O -2.007 -1.091 -0.441", "O -0.004 -1.827 -1.118", "O 0.387 1.640 -2.741", "O 2.996 1.082 -1.926", "O 1.837 -0.322 -0.017", "H -1.403 -2.308 2.465", "H -1.908 0.009 2.959", "H -0.251 -1.179 4.265", "H -0.686 3.818 -0.117", "H -2.957 3.008 0.072", "H -1.329 2.351 1.716", "H 3.591 0.607 -2.528", "H -1.961 -3.714 0.228", "H -2.761 -3.399 -1.327", "H -1.110 -4.132 -1.295", "H -1.595 -0.165 -0.488", "H 1.327 1.441 -2.529", "H 0.142 1.008 -3.433", "H 3.495 1.861 -1.628", "H -0.541 1.442 -1.428", "H 2.322 0.197 -0.724", "H 1.064 -0.802 -0.440"], "saddle 3": ["F 0.041 3.463 0.197", "Si -0.574 1.892 0.276", "F -2.086 2.542 0.151", "O -0.345 1.602 1.880", "Si 0.735 0.964 2.935", "O 0.823 1.348 -0.549", "Si 2.238 2.178 -0.848", "F -1.293 0.390 -0.117", "C -0.327 -3.759 2.253", "C -0.346 -2.699 1.198", "O 0.349 -2.746 0.181", "O -1.164 -1.699 1.462", "O 0.720 -0.970 -1.642", "O -1.259 -0.566 -3.263", "O -1.205 2.241 -2.587", "H 1.540 -0.100 2.286", "H -0.007 0.394 4.083", "H 1.652 2.022 3.428", "H 2.815 2.701 0.411", "H 2.041 3.273 -1.822", "H 3.159 1.172 -1.427", "H -1.148 -0.985 0.772", "H 0.260 -4.623 1.920", "H 0.122 -3.334 3.165", "H -1.355 -4.061 2.501", "H 0.763 -0.058 -1.176", "H 0.512 -1.667 -0.926", "H -0.060 -0.910 -2.290", "H -1.121 -0.817 -4.191", "H -2.095 -0.989 -3.004", "H -1.264 1.301 -2.848", "H -2.121 2.501 -2.412"], "intermediate 2": ["F 0.862 1.156 3.028", "Si 0.367 1.426 1.429", "F -1.227 1.680 1.884", "O 0.184 -0.281 1.169", "Si 0.641 -1.548 2.124", "O 0.034 1.702 -0.284", "Si -0.248 3.149 -1.035", "F 0.775 3.065 1.597", "C -3.593 -2.340 -1.065", "C -2.245 -1.728 -0.851", "O -2.168 -0.952 0.208", "O -1.284 -1.934 -1.600", "O 0.594 -0.191 -1.842", "O 2.954 -0.718 -0.835", "O 2.271 1.204 0.960", "H 0.337 -2.780 1.355", "H -0.117 -1.594 3.398", "H 2.094 -1.515 2.417", "H 0.987 3.962 -1.154", "H -0.723 2.816 -2.401", "H -1.293 3.935 -0.338", "H 3.138 -1.590 -0.447", "H -3.833 -2.989 -0.207", "H -4.354 -1.546 -1.098", "H -3.611 -2.923 -1.993", "H -1.232 -0.635 0.418", "H 1.493 -0.515 -1.531", "H -0.092 -0.932 -1.706", "H 3.716 -0.517 -1.403", "H 0.336 0.584 -1.190", "H 2.707 2.031 0.698", "H 2.531 0.514 0.295"], "saddle 4": ["F -1.177 1.085 -2.290", "Si -1.580 0.029 -1.046", "F -2.163 -1.154 -2.084", "O 0.052 -0.576 -1.012", "Si 0.688 -2.068 -0.711", "O -2.006 -1.054 0.372", "Si -3.136 -2.295 0.358", "F -3.094 0.757 -0.895", "C 3.455 2.751 -1.055", "C 2.217 1.945 -0.822", "O 1.959 1.049 -1.743", "O 1.497 2.094 0.177", "O -1.003 -0.665 2.534", "O 1.459 0.200 2.355", "O -1.012 1.306 0.226", "H 0.038 -3.109 -1.541", "H 0.561 -2.452 0.715", "H 2.127 -1.990 -1.058", "H -3.358 -2.632 1.783", "H -4.400 -1.846 -0.262", "H -2.601 -3.476 -0.353", "H -0.050 1.598 0.204", "H 3.456 3.647 -0.423", "H 4.323 2.123 -0.794", "H 3.545 3.018 -2.117", "H 1.167 0.463 -1.491", "H -0.052 -0.328 2.448", "H -1.500 -0.824 1.431", "H 1.569 0.806 1.597", "H -1.499 0.024 3.005", "H -1.572 2.096 0.293", "H 2.088 -0.521 2.199"], "intermediate 3": ["F 0.491 -1.373 1.907", "Si 0.725 -1.722 0.241", "F 2.382 -1.860 0.499", "O 0.798 -1.889 -1.441", "Si 1.884 -1.726 -2.643", "O 1.037 0.166 0.060", "Si 2.375 1.026 0.638", "F 0.414 -3.335 0.527", "C -2.192 2.480 2.978", "C -1.623 1.221 2.404", "O -0.521 0.807 3.006", "O -2.124 0.618 1.454", "O -1.997 -0.763 -2.359", "O -0.370 1.356 -1.684", "O -1.072 -1.342 0.071", "H 1.161 -1.834 -3.935", "H 2.567 -0.407 -2.594", "H 2.923 -2.788 -2.595", "H 2.007 2.450 0.484", "H 3.576 0.721 -0.164", "H 2.578 0.680 2.056", "H 0.460 0.646 -0.656", "H -2.369 2.346 4.056", "H -3.125 2.747 2.468", "H -1.454 3.289 2.864", "H -0.168 -0.026 2.596", "H -1.721 -1.335 -3.094", "H -2.957 -0.658 -2.454", "H -0.982 0.682 -2.060", "H 0.182 1.650 -2.426", "H -1.417 -1.207 -0.856", "H -1.465 -0.619 0.650"], "saddle 5": ["F 1.219 -1.142 1.252", "Si 1.619 -1.600 -0.307", "F 3.182 -1.190 -0.003", "O 1.434 -3.222 -0.141", "Si 1.002 -4.277 1.048", "O 1.885 1.554 -0.483", "Si 1.972 2.182 1.042", "F 1.952 -1.584 -1.940", "C -2.926 1.529 2.279", "C -2.092 1.208 1.077", "O -1.905 2.225 0.268", "O -1.614 0.087 0.883", "O -0.755 -0.380 -3.179", "O -0.415 2.018 -1.879", "O 0.075 -0.888 -0.759", "H 1.039 -5.638 0.466", "H 1.951 -4.201 2.187", "H -0.368 -3.983 1.534", "H 2.083 3.665 1.001", "H 3.193 1.623 1.664", "H 0.783 1.836 1.859", "H 1.077 1.743 -1.019", "H -2.345 2.199 2.934", "H -3.183 0.615 2.826", "H -3.834 2.070 1.977", "H -1.334 2.022 -0.541", "H -0.181 -0.634 -3.920", "H -1.639 -0.716 -3.401", "H -0.594 1.268 -2.490", "H -0.490 2.830 -2.404", "H -0.212 -0.773 -1.717", "H -0.582 -0.448 -0.114"]}, "run_times": ["search by a learned potential (OrbMol-v2) plus a model of solvation (32 atoms): 826 s on 32 vCPUs (AMD EPYC).", "convergence of saddles, with the descents to their ends, by B3LYP-D4 in C-PCM water, in PySCF, 9 runs (32 atoms): 563 to 1,130 s each on 16 vCPUs (AMD EPYC, Intel Xeon).", "relaxation of the lowest candidates by B3LYP-D4 in C-PCM water, in PySCF, 6 runs (32 atoms): 439 to 792 s each on 16 vCPUs (AMD EPYC).", "vibrations by B3LYP-D4 in C-PCM water, in PySCF, 11 runs (32 atoms): 719 to 1,516 s each on 32 vCPUs (AMD EPYC, Intel Xeon).", "def2-TZVPD single points in PySCF, in four functionals in SMD water, and in ωB97M-V also in C-PCM and a vacuum, 13 runs (32 atoms): 710 to 1,388 s each on 8 vCPUs (AMD EPYC, Intel Xeon).", "search by a learned potential (OrbMol-v2) plus a model of solvation, 3 runs (13 to 19 atoms): 125 to 799 s each on 16 vCPUs (AMD EPYC).", "relaxation of the lowest candidates by B3LYP-D4 in C-PCM water, in PySCF, 6 runs (2 to 19 atoms): 12 to 272 s each on 4 vCPUs (AMD EPYC, Intel Xeon).", "vibrations by B3LYP-D4 in C-PCM water, in PySCF, 3 runs (13 to 19 atoms): 110 to 224 s each on 16 vCPUs (AMD EPYC, Intel Xeon).", "def2-TZVPD single points in PySCF, in four functionals in SMD water, and in ωB97M-V also in C-PCM and a vacuum, 6 runs (2 to 19 atoms): 11 to 358 s each on 4 vCPUs (AMD EPYC).", "search by a learned potential (OrbMol-v2) plus a model of solvation, 3 runs (2 to 9 atoms): 11 to 175 s each on 4 vCPUs (AMD EPYC).", "vibrations by B3LYP-D4 in C-PCM water, in PySCF, 3 runs (2 to 9 atoms): 7 to 130 s each on 4 vCPUs (AMD EPYC)."]}